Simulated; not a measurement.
{"material": "amorphous SiO₂/largely crystalline HfO₂ with an oxide layer of 75% Dy and 25% Zr", "family": "dipole layers between amorphous silica and largely crystalline hafnia", "design": {"dopant": "Dy", "codopant": "Zr", "share": 25}, "added_cations_1e14_per_cm2": {"Dy": 5.44, "Zr": 1.81}, "method": "Learned potentials made this structure. NEP89 quenched the two films, and PET-MAD relaxed them, and then, with every mass set to 25 u, melted the middle of the stack at 5000 K, held it at 3200 K for 4.5 ps, cooled it to 1400 K in 9 ps and then to 100 K, and relaxed it. r²SCAN in our DFT code at 500 eV (PAW, Γ point, dipole correction) then relaxed it for up to 12 steps, towards 0.12 eV/Å. Atoms tagged 0 stayed where the potentials put them, and those tagged 2 moved as one body. The undoped stacks' and crystalline oxides' values were calculated beforehand in our DFT code, with the same PAW files. A threshold shift is the vacuum step of a blank, which is the same stack with a layer of HfO₂, less this stack's. The learned potential is poor for open 4f shells, so it melted Y in place of Dy, and only the DFT relaxation tells the two apart. There Dy is trivalent, with its 4f electrons held in the core, so their levels are left out of the gap.", "check_against_measurements": "This method missed its check: for six elements, differences between mean shifts were 0.32 V off, where 0.25 was allowed and predicting no change gives 0.44. That supports a large change's direction, and not its size. The other quantities are unchecked. Measured with Dy alone, in other stacks: about −0.25 V from a 1 nm cap, of which an unknown share reached the interface (Van Elshocht et al., Journal of Vacuum Science and Technology B 27, 209, 2009). No measured shift was compared for Zr.", "limits": "There is no silicon channel, gate metal or fixed charge, and the layer was put at the interface by hand. The potentials have no explicit long-range electrostatics. PET-MAD's energies favour large dipoles more than r²SCAN's do, so it probably exaggerates differences between layers. The slab's free faces can set its gap. The melt's height is fixed by an assumed volume for each oxide, which the added thickness mostly repeats.", "note": "This is one small glass. Its step scatters from glass to glass by 0.6 to 1.2 V, depending on the layer, so only the mean of many is a prediction. A state's shares are as our DFT code divides it among the atoms, and another division would give other shares.", "caution": "Some of these results are doubtful; see the notes after them.", "zero_of_the_shifts": "The blank only adds HfO₂ to HfO₂, which should shift nothing, yet its vacuum step lies 0.26 ± 0.05 V from that of the stack with no layer, for an unknown cause. So the zero of these shifts is unsure by about that much, and those from the blank were mostly more negative than the measured ones.", "threshold_shift_of_all_cells_V": {"mean": -0.361, "standard_error": 0.074, "cells": 127, "mean_from_the_stack_with_no_layer": -0.1}, "r2SCAN": {"vacuum_step_hafnia_less_silica_eV": -1.454, "slab_gap_eV": 4.244, "highest_filled_state_shares": {"O": 0.94, "Si": 0.03, "Hf": 0.01, "Zr": 0.0, "Dy": 0.02}, "lowest_empty_state_shares": {"O": 0.47, "Si": 0.0, "Hf": 0.51, "Zr": 0.01, "Dy": 0.02}, "threshold_shift_V": -0.186, "largest_force_left_eV_per_angstrom": 0.061, "dopants": {"Dy": {"effective_coordination_number": 5.34, "oxygen_bond_angstrom": 2.266, "share_of_its_oxygens_on_Si": 0.29, "share_of_its_oxygens_on_Hf": 0.77}, "Zr": {"effective_coordination_number": 4.74, "oxygen_bond_angstrom": 2.048, "share_of_its_oxygens_on_Si": 0.3, "share_of_its_oxygens_on_Hf": 0.7}}, "Si_O_Si_bridges": 43, "oxygens_on_one_Si": 10, "O_O_bonds": 0}, "HSE06_on_that_structure": {"vacuum_step_hafnia_less_silica_eV": -1.604, "slab_gap_eV": 5.277}, "structure_from_the_learned_potentials": {"cell_angstrom": [10.5, 10.5, 29.0], "elements": "O O Si O Si O Si O O O O Si O Si O O Si O O O O O O Si O O O O Si O O O Si Si Si O O Si O O Si O Si O O Si Si O O Si O Si Si O Si Si O O O O O O O O O O O Si O O Si Si O O Hf Hf O O O Hf Hf O O O O Hf Hf O Hf O Hf Hf O O O O O O O Hf Hf O O O O O O O O O Hf Hf O O O Hf Hf O O Hf O Hf O O O O Hf O Hf Hf O Hf Hf O O O O O Hf O Hf O O O O Zr Dy Dy O O Dy Dy O Dy O O O O O O O Zr Dy O O", "tags": "000011001110110101010000001100001000010110110011101011110100011001001010111221221112122122212111212211112111122112121222212221112221122212121221111111111111111111111", "positions_angstrom": [[2.664, 7.051, 7.368], [5.564, 3.476, 7.84], [6.219, 0.589, 6.87], [2.446, 10.055, 8.78], [4.564, 4.259, 11.748], [8.16, 0.016, 10.335], [6.163, 3.412, 6.339], [1.375, 8.033, 5.336], [9.677, 9.549, 12.246], [1.764, 9.572, 13.029], [9.34, 6.82, 9.833], [8.824, 4.387, 7.157], [4.982, 5.896, 11.777], [5.776, 0.945, 14.133], [7.292, 1.156, 7.982], [7.541, 2.177, 17.733], [5.41, 6.345, 5.846], [4.13, 7.14, 9.695], [6.736, 7.254, 5.536], [0.091, 10.426, 9.807], [0.376, 8.959, 7.587], [8.032, 5.595, 7.837], [9.531, 3.603, 8.398], [0.558, 3.048, 8.42], [3.46, 4.846, 8.418], [6.916, 9.828, 6.135], [5.79, 3.556, 12.475], [5.648, 0.35, 10.275], [0.179, 8.973, 5.989], [4.008, 6.889, 5.152], [3.392, 2.081, 8.44], [5.607, 4.732, 5.522], [0.763, 2.676, 11.404], [7.649, 8.38, 6.327], [3.836, 6.4, 8.295], [9.908, 4.815, 6.017], [5.872, 1.86, 5.873], [9.6, 0.144, 11.061], [5.21, 6.528, 7.444], [1.334, 8.338, 10.345], [7.152, 2.771, 12.191], [7.77, 8.082, 7.938], [5.446, 7.013, 10.673], [2.293, 7.175, 12.324], [9.162, 8.438, 5.69], [3.307, 0.58, 7.818], [8.03, 6.797, 8.92], [9.944, 1.677, 11.539], [0.355, 4.197, 11.911], [0.934, 4.253, 5.911], [3.334, 4.258, 12.749], [4.21, 3.451, 8.704], [7.07, 1.012, 9.701], [5.799, 8.406, 11.411], [1.016, 9.385, 9.041], [5.084, 9.867, 11.456], [0.987, 2.714, 5.29], [4.48, 3.58, 10.295], [1.383, 4.032, 7.441], [1.86, 5.415, 5.278], [4.829, 0.07, 7.566], [1.152, 3.031, 9.866], [7.229, 2.385, 10.588], [2.594, 0.757, 6.362], [7.766, 3.491, 6.358], [8.306, 3.76, 12.679], [0.278, 0.039, 5.482], [2.464, 6.873, 5.748], [3.536, 9.508, 11.175], [0.528, 1.597, 7.671], [2.271, 8.697, 11.742], [1.073, 1.298, 6.141], [0.655, 2.944, 14.16], [7.038, 1.546, 13.267], [4.043, 1.79, 19.566], [2.472, 8.747, 23.428], [1.001, 8.75, 22.034], [7.686, 6.242, 16.538], [8.972, 8.758, 21.827], [2.474, 1.746, 23.427], [7.025, 5.548, 19.933], [10.147, 7.072, 20.235], [8.425, 4.462, 18.964], [1.326, 10.499, 23.848], [1.989, 5.62, 19.253], [2.473, 5.244, 23.425], [10.389, 3.497, 22.312], [4.446, 1.806, 14.61], [7.726, 5.249, 23.412], [3.771, 6.996, 23.797], [5.136, 6.998, 22.322], [0.011, 5.29, 19.439], [3.769, 10.497, 23.803], [2.948, 4.912, 15.78], [7.58, 7.281, 19.365], [10.012, 6.288, 13.387], [8.972, 1.748, 21.83], [3.485, 3.517, 18.307], [1.004, 5.246, 22.029], [5.133, 10.498, 22.324], [9.406, 7.409, 16.55], [9.817, 8.759, 17.98], [10.261, 10.361, 20.154], [5.984, 5.186, 18.295], [3.718, 8.752, 21.842], [0.263, 0.361, 14.939], [5.124, 6.752, 20.272], [5.11, 3.577, 20.262], [5.796, 3.826, 16.046], [6.248, 8.749, 22.028], [5.137, 3.497, 22.321], [3.925, 5.165, 19.461], [10.46, 3.439, 20.209], [6.25, 1.746, 22.035], [4.786, 1.398, 17.686], [10.391, 6.998, 22.31], [7.487, 4.077, 16.976], [9.023, 7.001, 23.78], [6.58, 10.496, 23.846], [7.725, 8.749, 23.413], [8.976, 5.25, 21.827], [5.74, 6.985, 16.927], [1.326, 3.498, 23.848], [9.021, 0.001, 23.79], [3.722, 1.745, 21.841], [2.152, 2.039, 16.083], [9.79, 4.341, 13.748], [5.699, 8.859, 17.688], [7.727, 1.747, 23.417], [10.388, 0.001, 22.315], [3.77, 3.493, 23.797], [8.79, 8.794, 19.734], [0.953, 10.238, 18.558], [6.25, 5.249, 22.027], [6.581, 3.501, 23.843], [1.328, 6.995, 23.843], [10.475, 5.866, 17.505], [9.02, 3.499, 23.783], [3.886, 3.176, 16.327], [3.722, 5.244, 21.841], [0.172, 2.088, 15.921], [1.004, 1.749, 22.032], [6.582, 7.0, 23.841], [7.758, 10.39, 19.094], [6.423, 0.304, 15.475], [10.353, 9.071, 14.113], [4.116, 8.698, 19.384], [0.253, 6.364, 11.358], [0.715, 7.722, 15.573], [9.154, 3.648, 15.735], [2.356, 1.193, 13.843], [8.97, 1.888, 19.452], [5.02, 0.102, 20.123], [2.041, 6.657, 17.113], [2.205, 8.699, 18.243], [5.094, 10.441, 12.988], [10.385, 1.309, 17.791], [2.027, 1.901, 11.96], [2.394, 0.774, 19.344], [4.026, 6.69, 18.018], [6.734, 6.525, 9.876], [6.442, 0.355, 17.476], [3.488, 6.039, 13.896], [8.764, 8.654, 15.163], [4.783, 7.073, 15.283]]}, "structure_after_r2SCAN": {"cell_angstrom": [10.5, 10.5, 29.0], "elements": "O O Si O Si O Si O O O O Si O Si O O Si O O O O O O Si O O O O Si O O O Si Si Si O O Si O O Si O Si O O Si Si O O Si O Si Si O Si Si O O O O O O O O O O O Si O O Si Si O O Hf Hf O O O Hf Hf O O O O Hf Hf O Hf O Hf Hf O O O O O O O Hf Hf O O O O O O O O O Hf Hf O O O Hf Hf O O Hf O Hf O O O O Hf O Hf Hf O Hf Hf O O O O O Hf O Hf O O O O Zr Dy Dy O O Dy Dy O Dy O O O O O O O Zr Dy O O", "tags": "000011001110110101010000001100001000010110110011101011110100011001001010111221221112122122212111212211112111122112121222212221112221122212121221111111111111111111111", "positions_angstrom": [[2.664, 7.051, 7.368], [5.564, 3.476, 7.84], [6.219, 0.589, 6.87], [2.446, 10.055, 8.78], [4.584, 4.228, 11.734], [8.178, 0.049, 10.31], [6.163, 3.412, 6.339], [1.375, 8.033, 5.336], [9.71, 9.557, 12.152], [1.82, 9.559, 12.911], [9.379, 6.854, 9.771], [8.824, 4.387, 7.157], [5.034, 5.863, 11.767], [5.853, 0.943, 14.004], [7.292, 1.156, 7.982], [7.605, 2.226, 17.51], [5.41, 6.345, 5.846], [4.151, 7.112, 9.702], [6.736, 7.254, 5.536], [0.106, 10.466, 9.763], [0.376, 8.959, 7.587], [8.032, 5.595, 7.837], [9.531, 3.603, 8.398], [0.558, 3.048, 8.42], [3.46, 4.846, 8.418], [6.916, 9.828, 6.135], [5.794, 3.506, 12.459], [5.679, 0.337, 10.223], [0.179, 8.973, 5.989], [4.008, 6.889, 5.152], [3.392, 2.081, 8.44], [5.607, 4.732, 5.522], [0.824, 2.67, 11.379], [7.649, 8.38, 6.327], [3.836, 6.4, 8.295], [9.908, 4.815, 6.017], [5.872, 1.86, 5.873], [9.622, 0.183, 11.01], [5.21, 6.528, 7.444], [1.342, 8.345, 10.275], [7.177, 2.793, 12.098], [7.77, 8.082, 7.938], [5.484, 6.982, 10.662], [2.338, 7.167, 12.191], [9.162, 8.438, 5.69], [3.307, 0.58, 7.818], [8.047, 6.799, 8.906], [9.978, 1.702, 11.506], [0.399, 4.218, 11.785], [0.934, 4.253, 5.911], [3.344, 4.251, 12.716], [4.21, 3.451, 8.704], [7.084, 1.024, 9.667], [5.835, 8.381, 11.383], [1.01, 9.407, 9.013], [5.125, 9.842, 11.385], [0.987, 2.714, 5.29], [4.5, 3.57, 10.282], [1.383, 4.032, 7.441], [1.86, 5.415, 5.278], [4.829, 0.07, 7.566], [1.2, 3.005, 9.834], [7.231, 2.422, 10.501], [2.594, 0.757, 6.362], [7.766, 3.491, 6.358], [8.298, 3.836, 12.547], [0.278, 0.039, 5.482], [2.464, 6.873, 5.748], [3.585, 9.486, 11.078], [0.528, 1.597, 7.671], [2.312, 8.69, 11.628], [1.073, 1.298, 6.141], [0.654, 2.885, 13.889], [7.117, 1.526, 13.127], [4.141, 1.871, 19.275], [2.648, 8.826, 23.106], [1.178, 8.829, 21.712], [7.788, 6.235, 16.24], [9.149, 8.838, 21.505], [2.65, 1.824, 23.105], [7.19, 5.626, 19.62], [10.325, 7.143, 19.932], [8.551, 4.474, 18.71], [1.503, 10.578, 23.526], [2.142, 5.696, 18.986], [2.65, 5.322, 23.103], [10.566, 3.576, 21.99], [4.536, 1.817, 14.468], [7.903, 5.328, 23.09], [3.948, 7.075, 23.476], [5.312, 7.077, 22.0], [0.172, 5.339, 19.177], [3.946, 10.576, 23.481], [3.047, 4.998, 15.603], [7.806, 7.312, 18.925], [10.069, 6.308, 13.236], [9.149, 1.827, 21.508], [3.577, 3.585, 18.073], [1.181, 5.325, 21.707], [5.31, 10.577, 22.002], [9.496, 7.403, 16.351], [10.002, 8.811, 17.708], [10.43, 10.416, 19.847], [6.117, 5.245, 18.013], [3.895, 8.831, 21.52], [0.418, 0.328, 14.845], [5.32, 6.851, 19.959], [5.271, 3.648, 19.954], [5.879, 3.88, 15.783], [6.425, 8.828, 21.706], [5.314, 3.576, 22.0], [4.084, 5.245, 19.178], [10.639, 3.484, 19.902], [6.427, 1.825, 21.713], [4.851, 1.495, 17.396], [10.568, 7.077, 21.988], [7.559, 4.11, 16.723], [9.2, 7.08, 23.458], [6.757, 10.575, 23.524], [7.902, 8.828, 23.092], [9.153, 5.329, 21.505], [5.874, 7.058, 16.66], [1.502, 3.577, 23.526], [9.198, 0.08, 23.468], [3.899, 1.824, 21.519], [2.228, 2.132, 15.843], [9.822, 4.369, 13.582], [5.805, 8.914, 17.452], [7.904, 1.826, 23.096], [10.564, 0.08, 21.993], [3.947, 3.572, 23.476], [8.955, 8.854, 19.433], [1.089, 10.297, 18.231], [6.427, 5.328, 21.706], [6.758, 3.58, 23.521], [1.505, 7.074, 23.521], [10.594, 5.863, 17.257], [9.197, 3.578, 23.461], [3.983, 3.225, 16.093], [3.899, 5.323, 21.519], [0.253, 2.126, 15.685], [1.181, 1.828, 21.711], [6.759, 7.079, 23.519], [7.914, 10.439, 18.843], [6.514, 0.298, 15.327], [10.424, 9.084, 13.978], [4.223, 8.782, 19.086], [0.329, 6.356, 11.231], [0.786, 7.695, 15.345], [9.245, 3.674, 15.535], [2.474, 1.137, 13.716], [9.105, 1.957, 19.169], [5.21, 0.199, 19.758], [2.149, 6.71, 16.876], [2.356, 8.768, 17.901], [5.12, 10.432, 12.905], [10.508, 1.394, 17.562], [2.11, 1.87, 11.848], [2.547, 0.761, 19.085], [4.163, 6.762, 17.748], [6.769, 6.493, 9.87], [6.511, 0.415, 17.322], [3.549, 6.109, 13.742], [8.832, 8.689, 15.034], [4.921, 7.163, 15.029]]}, "notes_on_the_results": {"known_limit": "Where our DFT code holds a lanthanide's 4f shell in the core, it uses pslibrary's PAW files with an added f projector. That projector was set by agreement with VASP, so a repeat in VASP isn't wholly independent. "}, "run_times": ["melt and quench of 2 cells with the learned potential PET-MAD, 64 runs (165 atoms): 3,005 to 5,240 s each on 4 vCPUs (AMD EPYC).", "r²SCAN relaxation in our DFT code, 128 runs (165 atoms): 149 to 958 s each on 16 vCPUs (AMD EPYC, Intel Xeon).", "HSE06 single point in our DFT code, 4 runs (165 atoms): 611 to 1,019 s each on 16 vCPUs (AMD EPYC, Intel Xeon)."]}